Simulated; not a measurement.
{"formula": "Cd2MnPuO6", "space_group": "R-3", "property": "magnetic ground state among collinear orders", "method": {"name": "r²SCAN+U (U = 1.7 eV on Mn)", "program": "dft", "known_error": "On oxides and halides with a U in our tests, it told rightly whether a magnet has a net moment or is an antiferromagnet in 158 of 184, missed measured ordered moments by 0.3 μB on average, and gave an order to 10 of 11 that really have none."}, "notes": ["The moments are spins alone, and a site's is that within a sphere whose radius is about 0.4 of its atom's shortest bond.", "The values with spin–orbit coupling rest on a further run, with no atom moved and the spins started along c. All the others leave it out. A small change in an actinide's spin doesn't show that the coupling matters little.", "A partly filled 5f shell has several states in r²SCAN, and a calculation can end in one that is up to 0.1 eV per atom above the lowest, with another gap and another ranking of the magnetic orders.", "The moments on plutonium are the spins alone, without the orbital moment, which opposes the spin and is usually as large or larger. The real moments on plutonium, and their order, may be quite different, or they may vanish.", "r²SCAN puts the filled 5f levels of plutonium too high and the empty ones too low, so the real gap may be much wider than r²SCAN's, as it was by 1.5 to 2 eV in our tests of three dioxides.", "With spin–orbit coupling a gap in r²SCAN+U is usually too narrow, so it needn't be nearer the real one than the gap without."], "caution": "Some of these results are doubtful; see the notes after them.", "structure": {"cell": {"a": 5.483, "c": 14.459}, "sites": [["Cd", "6c", 0, 0, 0.2708], ["Mn", "3a", 0, 0, 0], ["Pu", "3b", 0, 0, 0.5], ["O", "18f", -0.0197, 0.3868, 0.2578]], "relaxed_in": "r²SCAN+U (U = 1.7 eV on Mn)", "starting_structure": "a calculated one from the Alexandria database"}, "values": {"magnetic_order": "ferromagnetic", "kind_of_order_is_decided_in_this_method": true, "net_moment_μB_per_formula_unit": 7.0, "magnetisation_T": 0.65, "site_moments_μB": {"Mn": 2.85, "Pu": 3.45, "O": -0.04}, "with_spin_orbit": {"sizes_of_spin_moments_μB": {"Mn": 2.86, "Pu": 3.26}, "net_spin_moment_μB_per_formula_unit": 6.84}, "without_it_on_the_same_k_points": {"sizes_of_spin_moments_μB": {"Mn": 2.85, "Pu": 3.45}, "net_spin_moment_μB_per_formula_unit": 7.0}, "list_of_orders": [{"order": "parallel spins", "energy_meV_per_magnetic_atom": 0}, {"order": "spins opposed in 1/6 of the Mn–Pu pairs at 3.98 Å and 1/3 of the Mn–Mn pairs at 5.48 Å", "energy_meV_per_magnetic_atom": 7.1}, {"order": "spins opposed in 1/3 of the Mn–Pu pairs at 3.98 Å and 2/3 of the Mn–Mn pairs at 5.48 Å", "energy_meV_per_magnetic_atom": 9.1}, {"order": "Mn opposed to Pu (spins opposed in all of the Mn–Pu pairs at 3.98 Å and none of the Mn–Mn pairs at 5.48 Å)", "energy_meV_per_magnetic_atom": 50}]}, "ground_state": {"method": "r²SCAN+U", "program": "dft", "energy_above_hull_meV_per_atom": 116}, "notes_on_the_results": {"notes": ["By their coarse meshes of k-points, the list's energies can be several meV off.", "The pairs that O bridges at over 140° are Mn–O–Pu at 3.98 Å (148°).", "This is the lowest state found from seven collinear starts. The list's distances and energies, per Mn or Pu atom, are from rougher runs with fewer k-points, on the structure relaxed from parallel spins. With the two compared states relaxed and with the full k-points, the best other state (spins opposed in 1/3 of the Mn–Pu pairs at 3.98 Å and 2/3 of Mn–Mn at 5.48 Å) lies 4.0 meV per Mn or Pu atom higher. The list leaves out further states, from +25 up."]}}